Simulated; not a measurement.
{"material": "amorphous Si₇₁La₁₈B₁₁ oxynitride with 27% N", "nominal_atomic_percent": {"B": 4.18, "La": 6.83, "N": 16.75, "O": 45.29, "Si": 26.95}, "how_its_cells_were_made": "The learned potential PET-MAD-S 1.6 cooled 6 melts of about 101 atoms (starting temperature 4200 to 4500 K) at 120 K/ps, with its pressure corrected to DFT's, to 45% of their starting temperature, and then to 300 K in a few ps. VASP, in r²SCAN+rVV10 without spin, then relaxed each glass's atoms and volume at 0 K. Springs kept the hot anions from pairing. So fast a quench leaves more disorder than a real glass has, and the composition may really crystallise or unmix.", "caution": "Some of these results are doubtful; see the notes after them.", "cell": "Number 4 of 6. One cell's values scatter about the glass's.", "atoms_in_the_cell": {"B": 5, "La": 6, "N": 17, "O": 45, "Si": 27}, "structure": {"method": "A learned potential's quench, last relaxed in r²SCAN+rVV10 by our DFT code.", "cubic_cell_side_angstrom": 10.779, "positions_angstrom": {"B": [[5.72, 10.01, 4.76], [8.99, 10.22, 2.25], [5.7, 6.39, 6.77], [2.59, 7.82, 1.31], [10.75, 5.24, 5.38]], "La": [[9.8, 8.02, 9.47], [6.26, 5.49, 9.53], [2.9, 5.83, 3.66], [2.56, 5.42, 7.75], [1.16, 0.71, 0.67], [9.78, 2.43, 5.76]], "N": [[3.45, 9.76, 5.23], [4.84, 2.88, 0.69], [0.51, 4.15, 4.7], [3.34, 0.59, 7.6], [9.32, 3.46, 8.63], [6.06, 6.1, 5.4], [8.31, 7.44, 0.58], [9.86, 0.12, 6.72], [8.19, 4.39, 4.54], [5.79, 3.17, 5.6], [7.56, 1.6, 7.33], [5.59, 0.39, 5.7], [1.12, 2.76, 7.89], [6.36, 8.87, 5.35], [7.8, 9.64, 2.46], [5.16, 10.01, 3.37], [3.28, 1.79, 5.07]], "O": [[0.69, 4.85, 2.15], [6.94, 3.33, 2.31], [10.1, 10.69, 1.94], [0.87, 4.72, 9.77], [1.43, 2.32, 2.95], [7.81, 9.48, 7.8], [3.75, 3.1, 7.38], [2.9, 7.12, 6.18], [6.38, 0.78, 1.19], [4.54, 4.5, 2.94], [2.16, 8.29, 3.99], [3.29, 4.56, 5.45], [7.52, 4.58, 7.08], [0.62, 9.93, 9.65], [2.37, 4.0, 0.8], [2.55, 0.04, 2.91], [0.81, 0.63, 4.87], [0.08, 2.35, 10.56], [10.22, 9.17, 4.54], [7.01, 2.61, 9.96], [7.91, 1.49, 4.74], [1.8, 8.73, 0.65], [8.48, 7.31, 5.04], [9.67, 2.93, 2.9], [5.23, 0.7, 9.66], [1.13, 9.14, 6.44], [6.78, 7.26, 3.0], [10.21, 5.05, 6.68], [4.9, 5.68, 7.55], [5.98, 8.91, 1.0], [8.76, 5.08, 1.88], [1.53, 7.54, 9.02], [6.46, 7.34, 7.51], [3.31, 9.65, 9.68], [8.8, 0.73, 9.23], [8.78, 6.16, 8.69], [0.18, 6.57, 5.01], [2.94, 2.16, 9.76], [5.19, 9.48, 7.91], [5.96, 5.34, 0.86], [9.89, 7.34, 2.76], [10.69, 6.39, 0.44], [2.41, 6.47, 1.11], [3.93, 4.7, 9.62], [3.57, 8.29, 2.15]], "Si": [[5.84, 1.72, 10.77], [0.37, 3.6, 3.13], [3.44, 9.45, 3.44], [8.14, 2.21, 8.86], [9.41, 6.48, 1.46], [6.7, 1.68, 5.77], [0.08, 10.14, 5.69], [4.29, 10.53, 8.74], [1.86, 8.9, 9.77], [1.25, 5.27, 0.6], [4.07, 3.21, 5.74], [6.19, 10.21, 2.03], [2.65, 2.11, 8.11], [6.91, 7.37, 4.62], [5.57, 4.07, 1.8], [0.21, 3.25, 9.23], [7.25, 8.1, 1.67], [9.9, 7.61, 4.34], [8.98, 4.9, 7.74], [6.45, 8.91, 7.09], [3.9, 0.43, 5.97], [3.52, 3.49, 10.59], [2.39, 8.5, 5.62], [6.86, 4.54, 5.5], [8.54, 0.17, 7.67], [2.08, 1.22, 3.99], [8.31, 3.92, 2.96]]}}, "density": {"method": "The volume that VASP's r²SCAN+rVV10 gave after the learned potential's quench.", "known_error": "It was 4% from the measured density (root mean square) in 45 oxide glasses and dense films.", "g_per_cm3": 3.45}, "thermal_conductivity": {"method": "Calculated by the harmonic theory of Allen and Feldman, in r²SCAN+rVV10 without spin, by our plane-wave PAW DFT code. That relaxed the cell's atoms again at its volume, to 0.003 eV/Å, and found its force constants by perturbation theory, at 500 eV and Γ. They were interpolated to 4×4×4 wavevectors, with the long-ranged forces of the Born charges. A mode's diffusivity sums its couplings to the others by the heat flux, and we gave that sum's delta function a Gaussian's standard deviation of 1.5 meV, which is four spacings of the lower half of the modes. The modes have Bose–Einstein statistics, and the structure is frozen at every temperature. Anharmonicity, the long free paths of sound waves, any electrons' heat and a film's interfaces are left out.", "known_error": "It usually reads low, and it failed its check on films. For about 55 bulk oxide glasses at room temperature, it gave a median 0.8 of the measured value, and 0.65 to 1.1 for eight in ten. About a quarter of those were measured as diffusivities, which we multiplied by our own heat capacities. For 19 oxide and nitride films the median was 0.8 too, but that range was 0.5 to 1.6, and it predicted the changes between one laboratory's films no better than assuming none. In–Zn and In–Ga–Zn oxides read 0.45 to 0.75, and no oxide of Hf or Zr could be checked. Other temperatures are nearly unchecked, and the cold values can be much lower still, as Si₃N₄'s was at 100 K.", "at_300_k_w_per_m_k": 0.822, "along_x_y_and_z_at_300_k_w_per_m_k": [0.844, 0.892, 0.729], "by_temperature_w_per_m_k": {"100 K": 0.355, "150 K": 0.527, "200 K": 0.656, "250 K": 0.751, "300 K": 0.822, "400 K": 0.918, "500 K": 0.978, "600 K": 1.02}}, "dielectric_response": {"method": "Perturbation theory in r²SCAN+rVV10 by our DFT code, on a shifted 2×2×2 mesh, with the ions' part from the harmonic modes at Γ. One soft mode can dominate that part in a cell.", "known_error": "These weren't themselves checked against measurements. In 356 oxide cells both constants were a median 2% above those of a method in VASP, whose static constant erred by about 25% against measured oxides. That one was 1.6 to 1.8 times too high for five of nine films with much La or Zr, and only 0.4 to 0.6 of the four highest measured constants, those of Nb₂O₅, SrTa₂O₆, LaLuO₃ and a bismuth borate.", "electronic_dielectric_constant": 3.12, "static_dielectric_constant": 8.88, "mean_born_charges_e": {"B": 2.17, "La": 4.04, "N": -2.21, "O": -1.91, "Si": 3.27}}, "notes_on_the_results": {"caution": ["In this cell, as last relaxed in r²SCAN+rVV10 by our DFT code, boron has only two neighbours within 2 Å at 1 of 5 sites. The learned potential's fast quench often leaves such atoms, which a real glass needn't have. In r²SCAN+rVV10, cells with them typically have a harmonic mode at 1,800 to 2,100 cm⁻¹, which cells without them lack."]}, "run_times": ["r²SCAN+rVV10 relaxation, perturbation theory with a field and Allen–Feldman sums in our DFT code (100 atoms): 386 s on 16 vCPUs (AMD EPYC)."]}